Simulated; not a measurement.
{"formula": "Ge3N4", "space_group": "P6_3/m", "property": "relaxed structure and ground state", "method": {"name": "HSEsol", "program": "dft", "in_general": "The crystal is relaxed with density functional theory in a plane-wave PAW code, using HSEsol, a hybrid of PBEsol with a quarter of exact exchange at short range, with spin. DFT starts from a learned potential's guess (PET-MAD or PET-OMat) where that lies near the starting structure, and from the starting structure too where the guess goes far. A few collinear magnetic orders are tried wherever a moment survives, and the relaxation keeps the starting symmetry unless such an order lowers it. All this is at 0 K, for perfectly ordered crystals, without zero-point energy, spin–orbit coupling, a Hubbard U or long-range dispersion forces. Here r²SCAN relaxes each crystal first and searches its magnetic orders. HSEsol then relaxes it again on a coarser k-mesh, and its energy is corrected to the usual mesh by the change that r²SCAN shows between the two. In HSE06, where we tested it, that leaves an error of about 2 meV per atom in an insulator, and up to 20 in a metal. Where both functionals give a crystal no moments and a gap of over 0.15 eV, and r²SCAN shows that the coarser mesh displaces its structure, that is corrected in the same way.", "caveats": ["HSEsol keeps HSE06's screening length, which HSE06's authors chose partly by its agreement with 13 solids' measured band gaps, and this crystal may have been among them."]}, "structure": {"cell": {"a": 7.989, "c": 3.06}, "sites": [["Ge", "6h", 0.1707, 0.4064, 0.25], ["N", "2c", "1/3", "2/3", 0.25], ["N", "6h", 0.3305, 0.3033, 0.25]], "relaxed_in": "HSEsol", "starting_structure": "a calculated one from the Materials Project", "before_relaxation": {"space_group": "P6_3/m", "cell": {"a": 8.051, "c": 3.084}, "sites": [["Ge", "6h", 0.1709, 0.4063, 0.25], ["N", "2c", "1/3", "2/3", 0.25], ["N", "6h", 0.3304, 0.3031, 0.25]]}}, "values": {"volume_Å3_per_atom": 12.08, "density_g_per_cm3": 5.38, "formation_energy_eV_per_atom": -0.203, "band_gap_eV": 3.89, "least_direct_gap_eV": 3.89, "magnetic_order": "none"}, "notes_on_the_results": {"notes": ["Relaxed Ge₃N₄: space group P6_3/m, 14 atoms in the primitive cell, 12.08 Å³ per atom, 5.38 g/cm³", "Neighbours: Ge has 4 N (3 at 1.82 and 1 at 1.83 Å) [GeN₄ tetrahedron, angles 105 to 114°]. N1 has 3 Ge at 1.82 Å. N2 has 3 Ge (2 at 1.82 and 1 at 1.83 Å). The shortest Ge–Ge distance is 3.06 Å.", "Formation energy: −0.203 eV per atom, from Ge (space group Fd-3m) and N₂ molecules.", "Magnetism: no moments.", "r²SCAN had relaxed the crystal to 12.33 Å³ per atom.", "Band gap (HSEsol): 3.89 eV, direct, at Γ. On this structure r²SCAN's gap is 2.91 eV, and direct."]}, "run_times": {"this_calculation": ["r²SCAN single point, 4 runs (14 atoms): from 3 s (54 k-points) to 11 s (300 k-points) on 4 vCPUs (AMD EPYC), summing to 28 s.", "r²SCAN relaxation (14 atoms, 72 k-points, 4 steps): 9 s on 4 vCPUs (AMD EPYC).", "HSEsol relaxation (14 atoms, 54 k-points, 5 steps): 2.8 min on 16 vCPUs (Intel Xeon).", "r²SCAN single point with band energies, 2 runs (14 atoms, 72 k-points): 4 s (bands at 3 k-points) and 7 s (bands at 64 k-points) on 4 vCPUs (AMD EPYC).", "HSEsol single point (14 atoms, 72 k-points): 31 s on 16 vCPUs (Intel Xeon).", "Together these used 56 vCPU-minutes."]}}